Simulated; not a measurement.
{"formula": "Ca6AsN2Br3", "space_group": "C2/m", "property": "spin–orbit splittings at the band edges", "method": {"name": "r²SCAN with spin–orbit coupling", "program": "dft", "known_error": "In our tests on 11 semiconductors with no atom heavier than tellurium, r²SCAN's split-off energies were typically 5% under the measured ones (in Carrier and Wei, arXiv:cond-mat/0403409), while its gaps are usually too narrow, and its spin splittings have had only one test against measurement (Sakano et al., arXiv:1205.3005)."}, "notes": ["The bands, and so the gap, were made self-consistent with spin–orbit coupling, with no atom moved.", "The crystal has an inversion, which with time reversal keeps every level twofold, so no band's spins are split.", "Coordinates of k are in the reciprocal axes of the conventional cell.", "The remaining notes are on the crystal's structure and ground state.", "The gap in r²SCAN is typically 20 to 30% too narrow, by our tests."], "values": {"r²SCAN_gap_without_the_coupling_eV": 2.34, "r²SCAN_gap_with_the_coupling_eV": 2.33, "valence_top_at": "zone-boundary point k = (0, 1, 0)", "conduction_bottom_at": "zone-boundary point k = (0.5, 0.5, −0.5)", "valence_spin_splitting_meV": 0, "valence_spin_splitting_coefficient_α_eV_Å": 0, "conduction_spin_splitting_meV": 0, "conduction_spin_splitting_coefficient_α_eV_Å": 0}, "structure": {"cell": {"a": 6.742, "b": 11.673, "c": 7.339, "beta": 107.87}, "sites": [["Ca", "4i", 0.3093, 0, 0.8156], ["Ca", "8j", 0.2472, 0.1855, 0.1849], ["As", "2a", 0, 0, 0], ["N", "4g", 0, 0.3334, 0], ["Br", "2d", 0, 0.5, 0.5], ["Br", "4h", 0, 0.1638, 0.5]], "relaxed_in": "r²SCAN", "starting_structure": "a calculated one from the Alexandria database"}, "ground_state": {"method": "r²SCAN", "program": "dft", "energy_above_hull_meV_per_atom": 44, "magnetic_order": "none"}, "notes_on_the_results": {"notes": ["Without the coupling, neither edge is a threefold level that lies clear of the other bands, so no split-off energy is given."]}, "run_times": {"this_property": ["r²SCAN+SOC single point with band energies (12 atoms, 32 k-points, with a search for the band edges over many further k-points): 28 s on 16 vCPUs (Intel Xeon)."]}}